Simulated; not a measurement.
{"formula": "Hf5N2", "space_group": "C2/c", "property": "surface energy and work function", "of": {"face": "(1 0 0)", "termination": "half a plane of Hf, with Hf at 1.41 Å and N at 2.07 Å beneath it as cut"}, "method": {"name": "r²SCAN on a slab", "program": "dft", "known_error": "In our r²SCAN tests, work functions were 0.2 eV too low on average and up to 0.7 (37 faces of 16 crystals), and five elements' mean surface energies within 21% of measurement; compounds' are untested."}, "notes": ["The surface stress is rough: in our test on one face of a metal, it went from 0.8 to 1.9 N/m with the mesh and the thickness.", "The cut leaves half of one plane on each side, and a face that ends in a whole plane can have very different values.", "The cut breaks 41.7 Hf–Hf (3.14 to 3.38 Å) and 6.0 Hf–N (2.26 Å) bonds per nm², for the two new faces together.", "The slab is bare and stoichiometric. A learned potential (PET-OMat) chose its cut and starting positions, from which r²SCAN relaxed it. A reconstruction may have been missed, and no other thickness was tried.", "The values leave out spin–orbit coupling."], "values": {"surface_energy_J_per_m2": 2.22, "work_function_eV": 3.85, "tensile_surface_stress_averaged_over_directions_N_per_m": 1.7, "outer_atoms_move_out_from_slab_middle_A": {"Hf": -0.25}}, "structure": {"cell": {"a": 14.201, "b": 5.502, "c": 6.095, "beta": 104.47}, "sites": [["Hf", "4e", 0, 0.0885, 0.25], ["Hf", "8f", 0.1024, 0.4258, 0.9634], ["Hf", "8f", 0.2027, 0.0749, 0.6394], ["N", "8f", 0.1507, 0.2478, 0.3018]], "relaxed_in": "r²SCAN", "starting_structure": "a calculated one from the Alexandria database", "slab": {"atoms": 56, "thickness_A": 13.8, "surface_cell": {"a": 6.1, "b": 11.0, "gamma": 90.0}}}, "ground_state": {"method": "r²SCAN", "program": "dft", "energy_above_hull_meV_per_atom": 24, "magnetic_order": "none"}, "notes_on_the_results": {"notes": ["Another cut of this face gives 2.32 J/m²."]}, "run_times": {"this_property": ["The learned potential PET-OMat, first guess at the structure, which DFT may not use (14 atoms): 11 s on 4 vCPUs (AMD EPYC).", "The learned potential PET-OMat, screening and relaxations of candidate slabs, 4 runs (at most 112 atoms): from 52 s (1 face) to 4.8 min (20 faces) on 16 vCPUs (AMD EPYC), summing to 7.8 min.", "r²SCAN relaxation in a fixed cell (28 atoms, 42 k-points, cell with vacuum, 5 steps): 91 s on 4 vCPUs (AMD EPYC 9R45).", "r²SCAN single point, 2 runs: 1.7 min (28 atoms, 90 k-points, cell with vacuum) and 2.5 min (14 atoms, 900 k-points) on 4 vCPUs (Intel Xeon).", "r²SCAN single point (28 atoms, 450 k-points): 2.4 min on 16 vCPUs (Intel Xeon).", "r²SCAN relaxation in a fixed cell, 4 runs (cell with vacuum): from 2.8 min (56 atoms, 24 k-points, 5 steps) to 12 min (98 atoms, 14 k-points, 7 steps) on 16 vCPUs (Intel Xeon), summing to 31 min.", "r²SCAN single point, 6 runs: from 75 s (14 atoms, 1,200 k-points) to 10 min (98 atoms, 24 k-points, cell with vacuum) on 16 vCPUs (Intel Xeon), summing to 35 min.", "Together these used 21 vCPU-hours.", "These runs were for 5 cuts of its faces together."]}}